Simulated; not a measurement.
{"formula": "Re3Fe2", "space_group": "P4_132", "property": "magnetocrystalline anisotropy and orbital moments", "method": {"name": "r²SCAN with spin–orbit coupling, by second variation with a local stand-in for r²SCAN's exchange–correlation kernel in the spins' response", "program": "dft", "known_error": "We haven't tested its orbital moments against measurements."}, "notes": ["Orbital moments are means over a site's atoms, within atomic spheres, in second variation, and positive where parallel to the atom's spin.", "The finest k-mesh has 128 points, with 148 empty bands and a smearing of 0.1 eV.", "The remaining notes are on the crystal's structure and ground state.", "r²SCAN puts the magnetic metals Cr, Fe and Co too low in energy beside many of their compounds, so one that has been made can seem unstable, most of all where that element is among its competing phases.", "r²SCAN can give a metal moments that are too large, or that the real one lacks, and can choose the wrong order."], "structure": {"cell": {"a": 6.418}, "sites": [["Re", "12d", 0.125, 0.1989, 0.4489], ["Fe", "8c", 0.0606, 0.0606, 0.0606]], "relaxed_in": "r²SCAN", "starting_structure": "a calculated one from the Materials Project"}, "values": {"anisotropy_constant_MJ_per_m3": null, "spin_magnetisation_T": 0.68, "orbital_moments_μB": {"spins along a": {"Fe": 0.147}}}, "ground_state": {"method": "r²SCAN", "program": "dft", "energy_above_hull_meV_per_atom": 100, "magnetic_order": "ferromagnetic"}, "notes_on_the_results": {"notes": ["Spin–orbit coupling is added to the collinear state by second variation. In r²SCAN the spin moments within atomic spheres are Re −0.12, Fe 2.22 μB.", "The crystal and its order are cubic, so to second order in the coupling no direction is favoured. The fourth-order constant that is left isn't calculated. In a metal it is usually some hundredths of a MJ/m³, but can be much more where an atom has a large orbital moment."]}, "run_times": {"this_property": ["r²SCAN single point with force-theorem magnetic anisotropy (20 atoms, 128 k-points, spin-polarised): 75 s on 16 vCPUs (AMD EPYC)."]}}